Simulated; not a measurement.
{"formula": "Y6Rh2Sn", "space_group": "Immm", "property": "electric field gradients and quadrupole couplings", "method": {"name": "r²SCAN", "program": "dft", "known_error": "In our tests on 74 crystals, 83 quadrupole couplings of various elements lay typically 10% from the measured ones, and within 25% four times in five, though small ones can be far off."}, "notes": ["The gradients are for atoms at rest. Vzz is the tensor's principal value of largest size. A site's number counts its element's sites in the structure's order.", "Spin–orbit coupling is left out, which can move the gradients at and beside Sn. In our tests it moved some heavy elements' by next to nothing, and Bi's in Bi₂Se₃ by over half."], "caution": "Some of these results are doubtful; see the notes after them.", "values": {"sites": {"Y1": {"Vzz_1e21_V_per_m2": 3.85, "asymmetry": 0.57}, "Y2": {"Vzz_1e21_V_per_m2": -0.41, "asymmetry": 0.96}, "Y3": {"Vzz_1e21_V_per_m2": -10.3, "asymmetry": 0.24}, "Rh1": {"Vzz_1e21_V_per_m2": 18.1, "asymmetry": 0.43, "Vzz_axis": "along c"}, "Rh2": {"Vzz_1e21_V_per_m2": -9.15, "asymmetry": 0.66, "Vzz_axis": "along b"}, "Sn1": {"Vzz_1e21_V_per_m2": 4.67, "asymmetry": 0.49}, "Sn2": {"Vzz_1e21_V_per_m2": 6.45, "asymmetry": 0.43}}}, "structure": {"cell": {"a": 9.493, "b": 9.741, "c": 10.262}, "sites": [["Y", "8l", 0, 0.296, 0.2357], ["Y", "8m", 0.1898, 0, 0.1711], ["Y", "8n", 0.2862, 0.3194, 0], ["Rh", "4g", 0, 0.1643, 0], ["Rh", "4i", 0, 0, 0.3705], ["Sn", "2b", 0, 0.5, 0.5], ["Sn", "2d", 0.5, 0, 0.5]], "relaxed_in": "r²SCAN", "starting_structure": "a calculated one from the Alexandria database"}, "ground_state": {"method": "r²SCAN", "program": "dft", "energy_above_hull_meV_per_atom": 31, "magnetic_order": "none"}, "notes_on_the_results": {"notes": ["By Löwdin's projections, Rh1's d orbitals hold 8.43 electrons, and dxy + dx²−y² − (dxz + dyz)/2 − dz² is −0.03, with z along the axis of Vzz; Rh2's d orbitals hold 8.46 electrons, and dxy + dx²−y² − (dxz + dyz)/2 − dz² is +0.01, with z along the axis of Vzz. These counts move charge from anions to cations, so they compare only between sites with like neighbours, and to about 0.03 electron. A positive imbalance makes Vzz more positive, but uneven p orbitals, which aren't counted, often outweigh it.", "At Y1, Y2, Y3, Sn1 and Sn2, a coarser mesh of k-points may change the gradient by up to a quarter, or by 0.04 × 10²¹ V/m² where it is small.", "Where the asymmetry is near 1, Vzz's sign and axis say little."]}, "run_times": {"this_property": ["r²SCAN single point with electric field gradients, 2 runs (18 atoms): 16 s (192 k-points) and 30 s (500 k-points) on 16 vCPUs (AMD EPYC).", "r²SCAN single point (18 atoms, 192 k-points): 27 s on 16 vCPUs (AMD EPYC).", "Together these used 19 vCPU-minutes."]}}